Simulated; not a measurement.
{"formula": "Sc6MoO12", "space_group": "R-3", "property": "orbital make-up of the electronic states", "method": {"name": "r²SCAN, with Löwdin's projections of the states", "program": "our DFT code", "known_error": "In our tests on 61 crystals, our DFT code and VASP agreed within 0.05 eV on a centre and 1 point on a share nine times in ten, but another choice of orbitals often changes a share by 10 to 60% of itself, and typically moves a centre by 0.1 eV, or by 0.3 for an early metal's d and 0.7 for a metal's p."}, "notes": ["Our DFT code projects the states on free atoms' orbitals, made orthogonal by Löwdin's method, and our own script averages over energy, so counts and shares are approximate.", "A shell's centre is the mean energy of the middle 80% of its filled states, over all its element's atoms, and its marks are the means around their 10% and 90% points. Its count includes its share of the bonds, so a formally empty shell has one too.", "What a shell has below the lowest energy that is counted, as in the 2s bands of N, O and F, is left out, so its count can be short.", "Energies are from the valence-band top, and states are counted down to −12 eV. A shell may have gaps between its marks, so its centre is a mean and needn't be a level. Weight in a distant band can pull a mark far out, and the centre too.", "The shares of the highest filled and the lowest empty state are means over any states that are degenerate with them. Those within 0.3 eV can differ, since a flatter band nearby can outweigh that state.", "The rest of the states lies in shells that aren't named, such as most elements' outer s, or in no orbital, as between the atoms. Most metals' empty p shells aren't projected on, so their neighbours' counts and shares take in part of that weight.", "The d shell of Sc is wide enough to take in part of the neighbours' states, so its weight in the filled states can be too high.", "The remaining notes are on the crystal's structure and ground state.", "The gap in r²SCAN is typically 20 to 30% too narrow, by our tests."], "values": {"filled_shells": {"Sc 3d": {"electrons_per_atom": 1.2, "centre_eV": -2.38, "lower_mark_eV": -4.0, "upper_mark_eV": -0.8}, "Mo 4d": {"electrons_per_atom": 3.3, "centre_eV": -4.34, "lower_mark_eV": -4.9, "upper_mark_eV": -2.3}, "O 2p": {"electrons_per_atom": 4.9, "centre_eV": -1.96, "lower_mark_eV": -4.1, "upper_mark_eV": -0.4}}, "shares_within_0.3_eV_of_the_valence_band_top_percent": {"O 2p": 95, "Sc 3d": 3, "the rest": 2}, "shares_within_0.3_eV_of_the_conduction_band_bottom_percent": {"Mo 4d": 60, "O 2p": 28, "Sc 3d": 8, "the rest": 5}, "shares_of_the_highest_filled_state_percent": {"O 2p": 97, "Sc 3d": 1, "the rest": 2}, "shares_of_the_lowest_empty_state_percent": {"Mo 4d": 62, "O 2p": 25, "Sc 3d": 8, "the rest": 5}}, "structure": {"cell": {"a": 9.228, "c": 8.729}, "sites": [["Sc", "18f", 0.0336, 0.2504, 0.6391], ["Mo", "3a", 0, 0, 0], ["O", "18f", 0.0251, 0.185, 0.8798], ["O", "18f", 0.0245, 0.217, 0.3946]], "relaxed_in": "r²SCAN", "starting_structure": "a calculated one from the Alexandria database"}, "ground_state": {"method": "r²SCAN", "program": "our DFT code", "energy_above_hull_meV_per_atom": 9, "magnetic_order": "none"}, "run_times": {"this_property": ["Our DFT code, r²SCAN single point with density of states (19 atoms, 5×5×5 k-mesh, 10×10×10 k-mesh for the density of states): 20 s on 16 vCPUs (AMD EPYC)."]}}